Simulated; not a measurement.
{"formula": "AuAsOSe", "space_group": "P2_1", "property": "Bader charges", "method": {"name": "r²SCAN, with Bader's analysis of the density", "program": "our DFT code", "known_error": "In our tests on over 100 crystals, our DFT code's and VASP's mean charges of an element differed by 0.01 e in the median, and by about 0.3 e at most, in perchlorates, where our DFT code's match a calculation with all the electrons."}, "notes": ["Sites are numbered by element in the order of the structure's list, and are given only where an element's atoms differ by 0.05 e or more.", "A Bader charge is not an oxidation state: in a salt it's usually smaller, and in an alloy it also counts how the atoms share the space.", "Our own script averages the atoms' charges, and gives any maximum of the density on a bond between two like atoms of a non-metal or metalloid to those atoms.", "The values leave out spin–orbit coupling.", "The remaining notes are on the crystal's structure and ground state.", "In our tests on compounds of Rh, Ir, Pd, Pt or Au with oxygen or a halogen, the gap in r²SCAN was typically 30 to 50% narrower than HSE06's, which may itself be too wide.", "With spin–orbit coupling a gap in r²SCAN is usually too narrow, so it needn't be nearer the real one than the gap without."], "caution": "The crystal's structure or ground state is in some doubt; see the notes after the results.", "structure": {"cell": {"a": 6.915, "b": 4.604, "c": 11.895, "beta": 98.19}, "sites": [["Au", "2a", 0.0568, 0, 0.1997], ["Au", "2a", 0.3457, 0.2112, 1], ["As", "2a", 0.1405, 0.6013, 0.4674], ["As", "2a", 0.4445, 0.3976, 0.6808], ["O", "2a", 0.0848, 0.2271, 0.4888], ["O", "2a", 0.2931, 0.6658, 0.601], ["Se", "2a", 0.2175, 0.1788, 0.7996], ["Se", "2a", 0.3591, 0.265, 0.2042]], "relaxed_in": "r²SCAN", "starting_structure": "a calculated one from the Open Quantum Materials Database"}, "values": {"mean_charges_e": {"Au": 0.03, "As": 1.4, "O": -1.21, "Se": -0.22}, "charges_of_unlike_sites_e": {"As1": 1.82, "As2": 0.98}, "mean_basin_volumes_Å3": {"Au": 31.5, "As": 19.8, "O": 15.7, "Se": 26.6}}, "ground_state": {"method": "r²SCAN", "program": "our DFT code", "energy_above_hull_meV_per_atom": 90, "magnetic_order": "none"}, "notes_on_the_results": {"notes": ["The remaining notes are on the crystal's structure and ground state.", "The crystal's relaxation moved far from the starting structure."]}, "run_times": {"this_property": ["Our DFT code, r²SCAN single point with Bader charges (16 atoms, 120 k-points): 23 s on 16 vCPUs (AMD EPYC)."]}}